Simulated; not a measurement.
{"formula": "TlAgPb2Cl6", "space_group": "R3", "property": "Bader charges", "method": {"name": "r²SCAN+rVV10, with Bader's analysis of the density", "program": "our DFT code", "known_error": "In our tests on over 100 crystals, our DFT code's and VASP's mean charges of an element differed by 0.01 e in the median, and by about 0.3 e at most, in perchlorates, where our DFT code's match a calculation with all the electrons."}, "notes": ["A Bader charge is not an oxidation state: in a salt it's usually smaller, and in an alloy it also counts how the atoms share the space.", "Our own script averages the atoms' charges, and gives any maximum of the density on a bond between two like atoms of a non-metal or metalloid to those atoms.", "The values leave out spin–orbit coupling.", "The remaining notes are on the crystal's structure and ground state.", "r²SCAN+rVV10 puts Cu's and Ag's filled d levels too high, so such a compound's gap is typically 1 to 2 eV too narrow, and can close.", "With spin–orbit coupling a gap in r²SCAN+rVV10 is usually too narrow, so it needn't be nearer the real one than the gap without."], "values": {"mean_charges_e": {"Tl": 0.74, "Ag": 0.63, "Pb": 1.34, "Cl": -0.68}, "mean_basin_volumes_Å3": {"Tl": 32.9, "Ag": 21.1, "Pb": 24.9, "Cl": 32.1}}, "structure": {"cell": {"a": 7.45, "c": 18.708}, "sites": [["Tl", "3a", 0, 0, 0], ["Ag", "3a", 0, 0, 0.4829], ["Pb", "3a", 0, 0, 0.2714], ["Pb", "3a", 0, 0, 0.7833], ["Cl", "9b", 0.0361, 0.3459, 0.5433], ["Cl", "9b", 0.0353, 0.6191, 0.0418]], "relaxed_in": "r²SCAN+rVV10", "starting_structure": "a calculated one from the Alexandria database"}, "ground_state": {"method": "r²SCAN+rVV10", "program": "our DFT code", "energy_above_hull_meV_per_atom": 81, "magnetic_order": "none"}, "run_times": {"this_property": ["Our DFT code, r²SCAN+rVV10 single point with Bader charges (10 atoms, 5×5×5 k-mesh): 44 s on 4 vCPUs (Intel Xeon)."]}}